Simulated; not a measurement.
{"formula": "NaNiP3O9", "space_group": "R3", "property": "effective masses", "method": {"name": "r²SCAN+U without spin–orbit coupling or phonons, as the bare bands' conductivity masses, averaged over each edge's carriers at 300 K", "program": "The DFT code and BoltzTraP2 26.3.1"}, "notes": ["A carrier's mass is the harmonic mean over directions.", "The distance to the next band is the least at one k-point, among the states within 0.1 eV of the edge.", "A density-of-states mass is that of one band with both spins which would hold as many carriers.", "The moments are held in their order, which a real crystal may have lost at 300 K. Another order, even of nearly the same energy, can halve or double a heavy mass.", "These masses can depend strongly on the U, and with the same U two codes differed by a quarter in one of our tests. Real carriers in such a crystal may hop as small polarons, which are left out.", "Coordinates of k are in the reciprocal axes of the conventional cell.", "The remaining notes are on the crystal's structure and ground state.", "In our tests on oxides of divalent Mn or Ni, the gap in r²SCAN with a U was mostly too narrow, by up to 1.8 eV.", "r²SCAN+U can choose the wrong magnetic order, or give one to a crystal that really has none."], "caution": "Some of these results are doubtful; see the notes after them.", "values": {"electron_mass_mₑ": 33, "electron_masses_by_direction_mₑ": {"in the ab plane": 35, "along c": 29}, "electron_density_of_states_mass_mₑ": 16, "effective_density_of_conduction_states_at_300_K_per_cm3": 1.6e+21, "conduction_bottom_at": "zone-boundary point k = (0.5, 0, 0.5)", "distance_to_the_next_conduction_band_of_its_spin_eV": 0.0, "distance_to_the_conduction_bottom_of_the_other_spin_eV": 0.6, "hole_mass_mₑ": 18, "hole_masses_by_direction_mₑ": {"in the ab plane": 16, "along c": 24}, "hole_density_of_states_mass_mₑ": 19, "effective_density_of_valence_states_at_300_K_per_cm3": 2e+21, "valence_top_at": "zone-boundary point k = (0.5, 0.5, 0)", "distance_to_the_next_valence_band_of_its_spin_eV": 0.0, "distance_to_the_valence_top_of_the_other_spin_eV": 0.02}, "structure": {"cell": {"a": 9.985, "c": 6.7}, "sites": [["Na", "3a", 0, 0, 0], ["Ni", "3a", 0, 0, 0.4717], ["P", "9b", 0.1109, 0.7655, 0.3444], ["O", "9b", 0.0608, 0.7158, 0.5699], ["O", "9b", 0.0769, 0.889, 0.2825], ["O", "9b", 0.1864, 0.0636, 0.6569]], "relaxed_in": "r²SCAN+U (U = 2.4 eV on Ni)", "starting_structure": "a calculated one from the Open Quantum Materials Database"}, "ground_state": {"method": "r²SCAN+U", "program": "dft", "energy_above_hull_meV_per_atom": 20, "magnetic_order": "ferromagnetic", "kind_of_order_is_decided_in_this_method": false}, "notes_on_the_results": {"notes": ["HSE06 puts the valence top at zone-boundary point k = (0.5, 0, 0.5), so the holes' masses may differ from these.", "The remaining notes are on the crystal's structure and ground state.", "The crystal lies 20 meV per atom above another structure of this formula, one from the Materials Project in space group Pcca.", "The magnetic order is undecided, since the lowest states are too close to rank with confidence."], "on_the_method": {"known_error": "We have no test on magnets or on bands as narrow as its electrons' and holes', whose masses depend strongly on the functional and the U, and whose real carriers often hop as small polarons."}}, "run_times": {"this_property": ["r²SCAN+U single point with band energies, 5 runs (14 atoms, 256 k-points, spin-polarised): from 9 s (bands at 9 k-points) to 85 s (bands at 299 k-points) on 16 vCPUs, summing to 4.8 min.", "BoltzTraP2, band interpolation and Boltzmann transport (14 atoms, 9 bands, 328 irreducible k-points): 9 s on 4 vCPUs (Intel Xeon).", "Together these used 77 vCPU-minutes."]}}